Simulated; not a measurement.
{"capacitor": "A film of tetragonal (P4mm) BaTiO₃ (001), 25 cation planes thick, ending in BaO, at the polar bulk's lattice, between RuO₂-ended SrRuO₃(001) electrodes", "model": "It's a periodic stack at 0 K, which starts as one domain with abrupt, coherent interfaces, though the search may move their outermost anions. One slab of the electrode joins the film's top to the next image's bottom, which shorts the capacitor. The cell's area is 15.7 Å², each plane has 1 of the film's cations, and the electrodes are strained onto it. All but three planes at each face of the film move sideways as one, so in its middle the octahedra can't tilt, nor the film polarise in its plane. Each electrode is centred on the fourfold axis of a simple perovskite's cell, and the stack is held to whatever symmetry it has.", "method": "Plane-wave PAW DFT in VASP 6.6.1 at 520 eV, with 6 irreducible k-points, Gaussian smearing of 0.15 eV and no spin. For each face the learned potential PET-MAD proposed structures, from the registries that keep a simple perovskite's fourfold axis, at one orientation of the electrode. The whole stack's atoms and its third cell vector were then relaxed in r²SCAN+rVV10, with PET-MAD proposing the steps. Every other method is a single point on that structure. A barrier is the distance from the Fermi level to the film's band edge, extrapolated to its outermost cations along the straight line of the electrostatic potential at its middle's atoms, whose slope is the field. In a polar (001) fluorite that line is fitted with a tail from each face, which falls to 31% a plane, so its field is the one that the middle would have without the faces' distortions. r²SCAN+rVV10's edges are those of a crystal that repeats the film's middle, on a Γ-centred mesh and without spin–orbit coupling. Each other method's edges are those, moved by its difference from r²SCAN+rVV10 in the bulk. r²SCAN+rVV10, PBEsol, LDA and RPBE, whose gaps are too small, are each self-consistent in the whole stack, as is TASK, whose gap is wider. The values with HSE06's edges keep r²SCAN+rVV10's potential and Fermi level in the stack. The polarisation is the Berry phase of the crystal that repeats the middle, and the displacement field adds the electrons' response to the film's field, by PBEsol's optical permittivity. A layer's offset is null where it lacks a fifth or more of the bulk's anions. A contact is a pair within 1.2 times the sum of its covalent radii, and isn't a bond where anions lie between two metals.", "known_errors": "These ideal interfaces miss our marks against measured ones, which are rough, oxidised and full of defects. Our 52 barriers with HSE06's edges are a mean of 0.6 eV (28%) off, counting three that we couldn't calculate as wholly wrong, and their changes between electrodes 0.47 eV (94%), with 71% of signs right. In GaN the Fermi level always came out too near the valence band, by up to 1.2 eV. In our own tests, HSE06 in the whole stack differed from its edges alone by a mean of 0.15 eV, and by up to 0.7 (25%). An electrode twice as thick moved two stacks' barriers by up to 0.07 eV (3%), and Quantum ESPRESSO matched VASP's PBEsol barriers to a mean of 0.01 eV (under 1%). The barriers' changes on switching also miss our mark. Eight are a mean of 0.7 eV (130%) from measured ones, which is worse than guessing no change. SrRuO₃'s screening length on BaTiO₃ is 2.1 and 3.4 times two measured ones. An electrode twice as thick moved two stacks' changes by 0.05 eV (14 and 10%). Faces of nearly the same energy can have very different barriers, and the search can miss a lower one. Between HfO₂, Hf₀.₅Zr₀.₅O₂ and ZrO₂ on one electrode, beyond the usual shift between those films, 30% of the barriers differed by over 0.25 eV (14% of their mean), and the worst by 2.5 eV, which can reverse the change on switching. So such a difference may come from the face that was found, and not from the film or electrode.", "numerical_checks": "The relaxation took 7 DFT points, and left a largest force of 0.033 eV/Å. A single point with spin ended with moments of up to 1.48 µB, on Ru, and an energy 1.182 eV a cell lower. A finer k-mesh moves PBEsol's barriers by up to 0.006 eV (0.3% of its gap), and the voltage across the film from -0.814 to -0.814 V (by 0%). Spin moves r²SCAN+rVV10's barriers by up to 0.130 eV (5.9% of its gap), and the voltage across the film from -0.911 to -0.847 V (by 7%).", "doubts": ["Some of these results are doubtful; see the notes after them."], "the_film's_bulk": {"lattice": "stress-free", "atoms_in_its_cell": 5, "that_cell's_r²SCAN+rVV10_edges_A": [3.965, 3.965, 4.061], "angles_deg": [90.0, 90.0, 90.0], "gaps_eV": {"r²SCAN+rVV10": 2.23, "PBEsol": 1.83, "LDA": 1.78, "RPBE": 1.91, "TASK": 2.62, "HSE06": 3.33}, "the_polar_phase's_r²SCAN+rVV10_polarisation_across_the_film_uC_per_cm2": 34.4, "its_PBEsol_optical_permittivity": 5.65}, "the_electrodes": {"crystal": "cubic perovskite SrRuO₃", "face": "RuO₂-ended SrRuO₃(001)", "r²SCAN+rVV10_bulk_a_b_c_A": [3.919, 3.919, 3.919], "principal_strains_to_fit_the_film_percent": [1.2, 1.2], "atomic_planes": 7, "atoms_in_its_first_plane": {"Ru": 1, "O": 2}}, "on_switching": {"about": "The downward state is the upward one inverted. Each electrode keeps one registry in both polarities, but its bonding can change. The effective screening length is ε₀ times the barrier's change over the displacement field's, and is negative where that bonding outweighs the imperfect screening.", "either_electrode": {"electron_barrier_with_the_polarisation_pointing_away_less_towards_it_eV": {"r²SCAN+rVV10": 0.91, "PBEsol": 0.81, "LDA": 0.81, "RPBE": 0.84, "TASK": 1.02, "the_methods_agree_in_sign": "yes", "PBEsol_on_a_finer_k-mesh": 0.81, "r²SCAN+rVV10_with_spin": 0.85}, "r²SCAN+rVV10_effective_screening_length_A": 0.157}}, "polarised_upwards": {"outcome": "It stays polar, with 77% of the bulk's polarisation across its middle.", "between_the_outermost_cation_planes_A": 48.42, "barriers_at_the_bottom_and_top_eV": {"HSE06's edges on r²SCAN+rVV10's line-up": {"for_electrons": [1.53, 0.62], "for_holes": [1.79, 2.7]}, "r²SCAN+rVV10": {"for_electrons": [1.14, 0.23], "for_holes": [1.07, 1.98]}, "PBEsol": {"for_electrons": [0.84, 0.02], "for_holes": [0.97, 1.79]}, "LDA": {"for_electrons": [0.79, -0.02], "for_holes": [0.97, 1.78]}, "RPBE": {"for_electrons": [0.91, 0.07], "for_holes": [0.98, 1.82]}, "TASK": {"for_electrons": [1.36, 0.34], "for_holes": [1.25, 2.27]}, "PBEsol_on_a_finer_k-mesh": {"for_electrons": [0.84, 0.03], "for_holes": [0.97, 1.78]}, "r²SCAN+rVV10_with_spin": {"for_electrons": [1.01, 0.16], "for_holes": [1.2, 2.05]}}, "upward_field_in_the_film_MV_per_cm": {"r²SCAN+rVV10": -1.9, "PBEsol": -1.7, "LDA": -1.7, "RPBE": -1.7, "TASK": -2.1}, "r²SCAN+rVV10_in_the_middle": {"upward_polarisation_of_its_structure_at_no_field_uC_per_cm2": 26.6, "upward_displacement_field_uC_per_cm2": 25.6, "strain_across_the_film_percent": -0.7}, "r²SCAN+rVV10_cation_planes_from_the_bottom": {"height_A": [0.0, 2.06, 4.02, 6.1, 8.05, 10.13, 12.09, 14.17, 16.12, 18.2, 20.16, 22.24, 24.19, 26.27, 28.23, 30.31, 32.26, 34.34, 36.3, 38.38, 40.33, 42.41, 44.37, 46.43, 48.42], "cations'_offset_above_their_layer's_anions_A": [0.05, 0.1, 0.09, 0.11, 0.09, 0.11, 0.09, 0.11, 0.09, 0.11, 0.09, 0.11, 0.09, 0.11, 0.09, 0.11, 0.09, 0.11, 0.09, 0.11, 0.09, 0.11, 0.09, 0.09, 0.12], "that_offset_in_the_bulk_A": [0.13, 0.14, 0.13, 0.14, 0.13, 0.14, 0.13, 0.14, 0.13, 0.14, 0.13, 0.14, 0.13, 0.14, 0.13, 0.14, 0.13, 0.14, 0.13, 0.14, 0.13, 0.14, 0.13, 0.14, 0.13], "states_at_the_Fermi_level_per_eV_and_cation": [0.025, 0.023, 0.0009, 0.00083, 1.7e-05, 3.8e-05, 6.4e-07, 1.9e-06, 3e-08, 1.1e-07, 2.4e-09, 1.5e-08, 1.3e-09, 9.7e-08, 8.1e-09, 1.4e-06, 1e-07, 1.9e-05, 1.4e-06, 0.00026, 2.1e-05, 0.0035, 0.00087, 0.054, 0.025], "cations'_mean_Bader_charge_e": [1.57, 2.29, 1.56, 2.3, 1.56, 2.3, 1.56, 2.3, 1.56, 2.3, 1.56, 2.3, 1.56, 2.3, 1.56, 2.3, 1.56, 2.3, 1.56, 2.3, 1.56, 2.3, 1.56, 2.28, 1.56]}, "r²SCAN+rVV10_interfaces": {"bottom": {"outermost_cations_to_the_electrode's_first_plane_A": 2.08, "that_plane's_buckling_A": 0.09, "outermost_non-metals'_heights_beyond_those_cations_A": {"O": [0.05]}, "contacts_from_the_film_to_the_electrode": [{"pair": "O–Ru", "per_nm2": 6.4, "shortest_and_mean_A": [1.96, 1.96]}, {"pair": "Ba–O", "per_nm2": 25.4, "shortest_and_mean_A": [2.89, 2.89]}, {"pair": "Ba–Ru", "per_nm2": 25.4, "shortest_and_mean_A": [3.45, 3.45]}, {"pair": "Ba–Sr", "per_nm2": 6.4, "shortest_and_mean_A": [3.97, 3.97]}], "Bader_charge_of_the_electrode's_nearer_half_e_per_nm2": -1.01, "outermost_non-metals'_mean_Bader_charges_e": {"O": -1.17}, "search": "Of 2 structures relaxed on PET-MAD, no other was distinct and low enough to try in DFT."}, "top": {"outermost_cations_to_the_electrode's_first_plane_A": 1.96, "that_plane's_buckling_A": 0.02, "outermost_non-metals'_heights_beyond_those_cations_A": {"O": [-0.12]}, "contacts_from_the_film_to_the_electrode": [{"pair": "O–Ru", "per_nm2": 6.4, "shortest_and_mean_A": [2.06, 2.06]}, {"pair": "Ba–O", "per_nm2": 25.4, "shortest_and_mean_A": [2.79, 2.79]}, {"pair": "Ba–Ru", "per_nm2": 25.4, "shortest_and_mean_A": [3.41, 3.41]}, {"pair": "Ba–Sr", "per_nm2": 6.4, "shortest_and_mean_A": [3.92, 3.92]}], "Bader_charge_of_the_electrode's_nearer_half_e_per_nm2": -1.91, "outermost_non-metals'_mean_Bader_charges_e": {"O": -1.19}, "search": "Of 2 structures relaxed on PET-MAD, no other was distinct and low enough to try in DFT."}}, "r²SCAN+rVV10_structure": {"formula": "Ba13O48Ti12Ru4Sr3", "cell_A": [[3.965, 0.0, 0.0], [0.0, 3.965, 0.0], [0.0, 0.0, 64.053]], "atoms_x_y_z_A": "O 0.00 1.98 -5.95; O 1.98 3.97 -5.95; Ru 1.98 1.98 -5.93; O 1.98 1.98 -4.02; Sr 0.00 3.97 -3.97; O 0.00 1.98 -2.11; O 1.98 3.97 -2.11; Ru 1.98 1.98 -2.02; O 1.98 1.98 -0.05; Ba 0.00 3.97 0.00; O 1.98 3.97 1.96; O 0.00 1.98 1.96; Ti 1.98 1.98 2.06; O 1.98 1.98 3.93; Ba 0.00 3.97 4.02; O 1.98 3.97 5.99; O 0.00 1.98 5.99; Ti 1.98 1.98 6.10; O 1.98 1.98 7.96; Ba 0.00 3.97 8.05; O 1.98 3.97 10.03; O 0.00 1.98 10.03; Ti 1.98 1.98 10.13; O 1.98 1.98 12.00; Ba 0.00 3.97 12.09; O 1.98 3.97 14.06; O 0.00 1.98 14.06; Ti 1.98 1.98 14.17; O 1.98 1.98 16.03; Ba 0.00 3.97 16.12; O 1.98 3.97 18.09; O 0.00 1.98 18.09; Ti 1.98 1.98 18.20; O 1.98 1.98 20.07; Ba 0.00 3.97 20.16; O 1.98 3.97 22.13; O 0.00 1.98 22.13; Ti 1.98 1.98 22.24; O 1.98 1.98 24.11; Ba 0.00 3.97 24.19; O 1.98 3.97 26.16; O 0.00 1.98 26.16; Ti 1.98 1.98 26.27; O 1.98 1.98 28.14; Ba 0.00 3.97 28.23; O 1.98 3.97 30.20; O 0.00 1.98 30.20; Ti 1.98 1.98 30.31; O 1.98 1.98 32.17; Ba 0.00 3.97 32.26; O 1.98 3.97 34.23; O 0.00 1.98 34.23; Ti 1.98 1.98 34.34; O 1.98 1.98 36.21; Ba 0.00 3.97 36.30; O 1.98 3.97 38.27; O 0.00 1.98 38.27; Ti 1.98 1.98 38.38; O 1.98 1.98 40.24; Ba 0.00 3.97 40.33; O 1.98 3.97 42.30; O 0.00 1.98 42.30; Ti 1.98 1.98 42.41; O 1.98 1.98 44.28; Ba 0.00 3.97 44.37; O 1.98 3.97 46.33; O 0.00 1.98 46.33; Ti 1.98 1.98 46.43; O 1.98 1.98 48.30; Ba 0.00 3.97 48.42; Ru 1.98 1.98 50.36; O 0.00 1.98 50.39; O 1.98 3.97 50.39; O 1.98 1.98 52.32; Sr 0.00 3.97 52.34; O 0.00 1.98 54.26; O 1.98 3.97 54.26; Ru 1.98 1.98 54.27; O 1.98 1.98 56.19; Sr 0.00 3.97 56.20"}}, "notes_on_the_results": {"doubts": ["In this stack, spin moves r²SCAN+rVV10's barriers by up to 0.130 eV (5.9% of its gap), and the voltage across the film from -0.911 to -0.847 V (by 7%).", "In this stack, in r²SCAN+rVV10 a band edge at a face is within 0.3 eV of the Fermi level or past it, so carriers may spill into the film and screen it more than they would with the true gap."]}, "run_times": ["r²SCAN+rVV10 relaxation of the film's bulk crystal in VASP (5 atoms): 494 s on 32 vCPUs (AMD EPYC).", "r²SCAN+rVV10, PBEsol, LDA, RPBE, TASK band edges of the film's bulk crystal in VASP (5 atoms): 51 s on 32 vCPUs (AMD EPYC).", "HSE06 band edges of the film's bulk crystal in VASP (5 atoms): 881 s on 32 vCPUs (AMD EPYC).", "r²SCAN+rVV10 Berry phases and PBEsol optical permittivity of the film's bulk crystal in VASP (5 atoms): 1,003 s on 32 vCPUs (AMD EPYC).", "r²SCAN+rVV10 relaxation of an electrode's bulk crystal in VASP (5 atoms): 482 s on 16 vCPUs (AMD EPYC).", "search for an interface's structure with the learned potential PET-MAD, 2 runs (35 atoms): 36 to 38 s each on 8 vCPUs (AMD EPYC).", "first relaxation of a capacitor with the learned potential PET-MAD (80 atoms): 26 s on 8 vCPUs (Intel Xeon).", "r²SCAN+rVV10 relaxation of a capacitor in VASP, with steps from PET-MAD (80 atoms): 2,873 s on 32 vCPUs (AMD EPYC).", "r²SCAN+rVV10 single point of a capacitor in VASP, with Bader charges by critic2 (80 atoms): 551 s on 32 vCPUs (Intel Xeon).", "PBEsol, LDA, RPBE single points of a capacitor in VASP (80 atoms): 514 s on 32 vCPUs (AMD EPYC).", "PBEsol single point of a capacitor in VASP (80 atoms): 622 s on 32 vCPUs (AMD EPYC).", "r²SCAN+rVV10 single point of a capacitor with spin in VASP (80 atoms): 1,897 s on 32 vCPUs (AMD EPYC).", "TASK single point of a capacitor in VASP (80 atoms): 869 s on 32 vCPUs (AMD EPYC).", "r²SCAN+rVV10 band edges and Berry phase of a crystal that repeats the film's middle in VASP (5 atoms): 80 s on 32 vCPUs (Intel Xeon)."]}